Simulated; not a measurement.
{"material": "amorphous Ta₀.₆Mg₀.₄O₁.₉ on Si", "family": "amorphous insulators on silicon, germanium and other cubic channels", "design": {"channel": "Si", "host": "Ta", "guest": "Mg", "share": 0.4, "nitrogen": 0}, "what": "one periodic stack of amorphous Ta₀.₆Mg₀.₄O₁.₉ and Si(001), with two interfaces", "formula": "Mg16Ta24O92Si88", "method": "A stack is periodic, with two abrupt interfaces on Si(001), and has no native oxide, interlayer, hydrogen or fixed charge. The insulator has just enough extra anions to take the electrons of the faces' cut bonds. The insulator was melted and quenched between the faces by the learned potential PET-MAD, with every mass set to 25 u, under restraints that keep the channel whole, its back bonds free of anions, the anions apart and the film unpolarised. Then r²SCAN relaxed it for up to about eight steps at one k-point, with the channel's inner planes held, and lined up the two sides by the potentials at their atoms. The insulator's edges are medians over 6 cells of the glass alone, which PET-MAD quenched and r²SCAN relaxed. They are from PBE0 with 1/ε∞ of exact exchange, in one snapshot of PET-MAD's zero-point and 300 K vibrations. The channel's edges are HSE06's at r²SCAN's lattice, with the valence edge raised as spin–orbit coupling raises r²SCAN's. The code is our DFT code, but for the channel's lattice and spin–orbit shift and the glass's ε∞, which are VASP's.", "check_against_measurements": {"summary": "This method failed its check, against internal photoemission from one group on 12 channels and photoemission from seven groups on silicon. Between channels, a change in the insulator's conduction edge over the channel's valence edge was 0.68 eV off (root mean square), where 0.5 was allowed and predicting no change gives 0.70. A change of insulator was 0.69 eV off for electrons, against 0.64, and 0.87 for holes, against 0.92. Without silica, both were about twice as far off as predicting no change. Against internal photoemission, the conduction edges of insulators other than silica lay 0.5 eV too low on silicon, on average, and 0.5 eV too high on germanium. Barriers for holes were 0.7 eV too high on average, and Al₂O₃'s and HfO₂'s on silicon 0.9 to 2.3 eV too high. Nine of the alloy channels weren't compared, SiGe among them. The channel's gap, which the barrier for electrons subtracts, is unchecked, as are the density, the permittivity and the bonds.", "properties": {}}, "caveats": ["The potential feels no long-range field, and it sets where the ions near the interface end up, and so the interface's dipole. Melting eight pairs again in r²SCAN moved their mean barriers by up to 0.7 eV, and the standard errors leave that out.", "A stack has a gap if r²SCAN gives it over 0.3 eV at its one k-point. The others are averaged in, and the mean is unsound if they are the majority.", "By our own rule, a cell is partly crystallised if its cations' strongest Bragg peak is over half a perfect crystal's. Glassy ones have 0.15 to 0.4 of it, and some lie between.", "The hybrid's gaps of these glasses can miss those of real films by about 2 eV either way. Silica's is 9.9 eV against a measured 8.9 (Afanas'ev and Stesmans, 2000)."], "against_photoemission": "This very pair wasn't compared. In the check's Ta₂O₅ on Si, the barrier for holes is 0.53 eV above one group's measured value. This design may miss by another amount.", "this_stack": {"electron_barrier_ev": 1.071, "hole_barrier_ev": 4.088, "r2scan_gap_at_one_k_point_ev": 0.924}, "mean_of_all_stacks": {"electron_barrier_ev": 1.12, "hole_barrier_ev": 4.038, "percent_with_a_gap": 90.0}, "partly_crystallised": false, "strongest_bragg_peak_of_the_cations": 0.203, "mean_atom_of_the_channel_faces": {"bonds_to_insulator_anions": 2.0, "bonds_to_insulator_cations": 0.0, "bonds_along_the_face": 0.0, "share_with_under_four_bonds": 0.0}, "largest_force_left_ev_angstrom": 0.048, "quench_ps": 14.4, "structure_from_learned_potential": {"lattice_angstrom": [[10.88, 0.0, 0.0], [0.0, 10.88, 0.0], [0.0, 0.0, 31.546]], "sites_fractional": [["Si", 0.981, 0.9672, 0.4268], ["Si", 0.2649, 0.265, 0.4314], ["Si", 0.9702, 0.4875, 0.4303], ["Si", 0.2741, 0.7744, 0.4343], ["Si", 0.4682, 0.9935, 0.427], ["Si", 0.7626, 0.2784, 0.4353], ["Si", 0.4698, 0.4739, 0.4315], ["Si", 0.7618, 0.7681, 0.4334], ["Si", 0.1201, 0.3777, 0.3905], ["Si", 0.3638, 0.1287, 0.3837], ["Si", 0.1262, 0.8634, 0.3864], ["Si", 0.3717, 0.6257, 0.3902], ["Si", 0.6217, 0.3757, 0.3891], ["Si", 0.8711, 0.1275, 0.3923], ["Si", 0.6213, 0.8792, 0.3904], ["Si", 0.8652, 0.6274, 0.3875], ["Si", 0.9994, 0.2481, 0.3469], ["Si", 0.243, 0.9972, 0.3434], ["Si", 0.9973, 0.7443, 0.3441], ["Si", 0.2467, 0.5013, 0.3462], ["Si", 0.5008, 0.2494, 0.3445], ["Si", 0.7489, 0.0023, 0.3467], ["Si", 0.501, 0.7481, 0.3465], ["Si", 0.7443, 0.4998, 0.3448], ["Si", 0.125, 0.125, 0.3018], ["Si", 0.375, 0.375, 0.3018], ["Si", 0.125, 0.625, 0.3018], ["Si", 0.375, 0.875, 0.3018], ["Si", 0.625, 0.125, 0.3018], ["Si", 0.875, 0.375, 0.3018], ["Si", 0.625, 0.625, 0.3018], ["Si", 0.875, 0.875, 0.3018], ["Si", 0.0, 0.0, 0.2587], ["Si", 0.25, 0.25, 0.2587], ["Si", 0.0, 0.5, 0.2587], ["Si", 0.25, 0.75, 0.2587], ["Si", 0.5, 0.0, 0.2587], ["Si", 0.75, 0.25, 0.2587], ["Si", 0.5, 0.5, 0.2587], ["Si", 0.75, 0.75, 0.2587], ["Si", 0.125, 0.375, 0.2155], ["Si", 0.375, 0.125, 0.2155], ["Si", 0.125, 0.875, 0.2155], ["Si", 0.375, 0.625, 0.2155], ["Si", 0.625, 0.375, 0.2155], ["Si", 0.875, 0.125, 0.2155], ["Si", 0.625, 0.875, 0.2155], ["Si", 0.875, 0.625, 0.2155], ["Si", 0.0, 0.25, 0.1724], ["Si", 0.25, 0.0, 0.1724], ["Si", 0.0, 0.75, 0.1724], ["Si", 0.25, 0.5, 0.1724], ["Si", 0.5, 0.25, 0.1724], ["Si", 0.75, 0.0, 0.1724], ["Si", 0.5, 0.75, 0.1724], ["Si", 0.75, 0.5, 0.1724], ["Si", 0.125, 0.125, 0.1293], ["Si", 0.375, 0.375, 0.1293], ["Si", 0.125, 0.625, 0.1293], ["Si", 0.375, 0.875, 0.1293], ["Si", 0.625, 0.125, 0.1293], ["Si", 0.875, 0.375, 0.1293], ["Si", 0.625, 0.625, 0.1293], ["Si", 0.875, 0.875, 0.1293], ["Si", 0.9974, 0.0, 0.0868], ["Si", 0.2526, 0.2511, 0.0829], ["Si", 0.0, 0.4963, 0.0844], ["Si", 0.247, 0.7554, 0.088], ["Si", 0.4954, 0.0024, 0.084], ["Si", 0.752, 0.2521, 0.0867], ["Si", 0.5026, 0.4946, 0.0862], ["Si", 0.7536, 0.7506, 0.0871], ["Si", 0.128, 0.3773, 0.0386], ["Si", 0.3773, 0.1286, 0.0356], ["Si", 0.1238, 0.8786, 0.0438], ["Si", 0.3664, 0.622, 0.0487], ["Si", 0.6339, 0.3743, 0.0414], ["Si", 0.8773, 0.1289, 0.0443], ["Si", 0.6325, 0.8778, 0.0447], ["Si", 0.873, 0.6254, 0.0425], ["Si", 0.0118, 0.234, 0.9978], ["Si", 0.2156, 0.0223, 0.9969], ["Si", 0.0225, 0.729, 0.003], ["Si", 0.236, 0.5304, 0.9973], ["Si", 0.5347, 0.2367, 0.9944], ["Si", 0.7352, 0.0257, 0.0011], ["Si", 0.5153, 0.7263, 0.012], ["Si", 0.7274, 0.5304, 0.9968], ["O", 0.1145, 0.1278, 0.9848], ["O", 0.222, 0.5309, 0.8326], ["O", 0.9484, 0.6233, 0.7218], ["O", 0.8923, 0.6923, 0.8797], ["O", 0.3749, 0.8846, 0.443], ["O", 0.0526, 0.9917, 0.471], ["O", 0.6034, 0.3468, 0.7075], ["Mg", 0.678, 0.0332, 0.5925], ["Ta", 0.0414, 0.179, 0.7599], ["O", 0.4417, 0.5141, 0.6486], ["Ta", 0.0285, 0.7667, 0.7507], ["O", 0.6308, 0.1224, 0.9843], ["Mg", 0.3001, 0.1944, 0.582], ["O", 0.3283, 0.7066, 0.6926], ["O", 0.2942, 0.3716, 0.5998], ["O", 0.297, 0.9522, 0.7031], ["Mg", 0.6503, 0.8023, 0.7841], ["O", 0.0118, 0.5563, 0.4732], ["O", 0.9634, 0.7844, 0.9597], ["Ta", 0.9321, 0.8542, 0.5961], ["Ta", 0.7469, 0.3166, 0.6669], ["Mg", 0.87, 0.0615, 0.6711], ["Ta", 0.621, 0.6059, 0.5188], ["Ta", 0.7432, 0.3803, 0.5745], ["O", 0.7348, 0.1598, 0.7023], ["O", 0.5166, 0.0906, 0.6167], ["O", 0.9893, 0.5908, 0.8], ["O", 0.528, 0.5341, 0.4746], ["O", 0.5823, 0.4655, 0.5571], ["O", 0.7539, 0.8168, 0.7321], ["O", 0.9053, 0.7209, 0.6292], ["O", 0.7827, 0.5289, 0.5363], ["O", 0.7788, 0.44, 0.7876], ["O", 0.3708, 0.3665, 0.4456], ["Ta", 0.3401, 0.8304, 0.7423], ["Ta", 0.5665, 0.1579, 0.5175], ["Mg", 0.4308, 0.3996, 0.6965], ["Ta", 0.5075, 0.7882, 0.9133], ["Mg", 0.8787, 0.3975, 0.9192], ["O", 0.0128, 0.1256, 0.7052], ["O", 0.4376, 0.1408, 0.7666], ["O", 0.531, 0.7231, 0.5457], ["O", 0.2559, 0.0942, 0.6343], ["O", 0.6385, 0.969, 0.8055], ["O", 0.4125, 0.8686, 0.6257], ["Ta", 0.4064, 0.0423, 0.6558], ["Ta", 0.5683, 0.1773, 0.7272], ["O", 0.282, 0.2696, 0.8229], ["Mg", 0.431, 0.888, 0.5582], ["O", 0.0434, 0.8752, 0.7084], ["O", 0.1845, 0.1042, 0.7741], ["O", 0.2936, 0.6534, 0.5996], ["O", 0.9665, 0.8499, 0.7958], ["Ta", 0.864, 0.8606, 0.9178], ["Ta", 0.6679, 0.347, 0.8248], ["Mg", 0.9491, 0.4622, 0.5209], ["O", 0.0915, 0.5062, 0.6454], ["O", 0.141, 0.7281, 0.8833], ["O", 0.8104, 0.4517, 0.6259], ["O", 0.0417, 0.3571, 0.7636], ["O", 0.7702, 0.5164, 0.9477], ["O", 0.5655, 0.0018, 0.5415], ["O", 0.2759, 1.0, 0.5403], ["O", 0.3144, 0.507, 0.9559], ["Ta", 0.3393, 0.4213, 0.8098], ["O", 0.3535, 0.9221, 0.7929], ["Ta", 0.6345, 0.0463, 0.8559], ["O", 0.3546, 0.4333, 0.7528], ["O", 0.5048, 0.0822, 0.4657], ["O", 0.8587, 0.4126, 0.704], ["Ta", 0.7266, 0.6228, 0.881], ["O", 0.4585, 0.7956, 0.9692], ["Mg", 0.9067, 0.9168, 0.5117], ["O", 0.5941, 0.6094, 0.9902], ["Ta", 0.9188, 0.4775, 0.7567], ["Ta", 0.1452, 0.0851, 0.5169], ["Mg", 0.0992, 0.6715, 0.5123], ["O", 0.1394, 0.213, 0.5566], ["O", 0.7952, 0.9664, 0.8719], ["O", 0.2264, 0.7286, 0.4785], ["O", 0.9968, 0.9869, 0.6293], ["O", 0.6748, 0.6867, 0.8311], ["O", 0.5076, 0.4169, 0.8304], ["Ta", 0.4155, 0.6884, 0.6446], ["Ta", 0.1926, 0.5104, 0.6], ["O", 0.1266, 0.6312, 0.9872], ["O", 0.2258, 0.0155, 0.8575], ["O", 0.4394, 0.2397, 0.5434], ["O", 0.5092, 0.7902, 0.7424], ["O", 0.7131, 0.7087, 0.4776], ["O", 0.8452, 0.2067, 0.6326], ["Mg", 0.9701, 0.182, 0.5838], ["O", 0.5871, 0.7212, 0.6596], ["O", 0.198, 0.7409, 0.7632], ["O", 0.6918, 0.2072, 0.5591], ["O", 0.0105, 0.7953, 0.5462], ["O", 0.5094, 0.3148, 0.9529], ["O", 0.4301, 0.2064, 0.6877], ["O", 0.7037, 0.2127, 0.8607], ["O", 0.7955, 0.9099, 0.566], ["O", 0.9386, 0.2857, 0.9586], ["Mg", 0.1289, 0.0038, 0.6736], ["O", 0.2341, 0.9488, 0.951], ["O", 0.5458, 0.0039, 0.7023], ["O", 0.2072, 0.1913, 0.4714], ["O", 0.8034, 0.9703, 0.9591], ["O", 0.6237, 0.3281, 0.6243], ["O", 0.5431, 0.6153, 0.9012], ["O", 0.096, 0.5282, 0.552], ["Mg", 0.4721, 0.3957, 0.5986], ["O", 0.9303, 0.1256, 0.7982], ["Ta", 0.195, 0.8937, 0.8961], ["Ta", 0.3373, 0.0898, 0.8118], ["Mg", 0.9405, 0.9826, 0.8346], ["O", 0.6883, 0.2391, 0.4772], ["O", 0.0174, 0.9302, 0.8916], ["Mg", 0.9252, 0.5648, 0.6578], ["O", 0.8986, 0.3274, 0.555], ["O", 0.016, 0.4699, 0.8873], ["O", 0.3582, 0.8122, 0.8871], ["O", 0.5655, 0.9454, 0.8993], ["O", 0.8687, 0.8731, 0.4493], ["O", 0.8716, 0.3803, 0.449], ["O", 0.74, 0.9437, 0.6504], ["O", 0.7526, 0.4508, 0.8697], ["Mg", 0.4826, 0.4854, 0.9439], ["Ta", 0.647, 0.8574, 0.6902], ["O", 0.4689, 0.1127, 0.8501], ["Ta", 0.0641, 0.5967, 0.8557], ["O", 0.9868, 0.0484, 0.5429], ["O", 0.641, 0.2393, 0.7805], ["O", 0.7058, 0.7674, 0.9205]]}, "structure_after_r2scan": {"lattice_angstrom": [[10.88, 0.0, 0.0], [0.0, 10.88, 0.0], [0.0, 0.0, 31.546]], "sites_fractional": [["Si", 0.9818, 0.9673, 0.4265], ["Si", 0.266, 0.2668, 0.4305], ["Si", 0.9717, 0.4893, 0.4292], ["Si", 0.2766, 0.7756, 0.4344], ["Si", 0.469, 0.9951, 0.4261], ["Si", 0.7657, 0.2794, 0.4349], ["Si", 0.4714, 0.4734, 0.431], ["Si", 0.7629, 0.7685, 0.4331], ["Si", 0.1212, 0.3788, 0.3902], ["Si", 0.3642, 0.1299, 0.3834], ["Si", 0.127, 0.8635, 0.3868], ["Si", 0.3735, 0.6267, 0.3906], ["Si", 0.6231, 0.3752, 0.3892], ["Si", 0.8728, 0.1281, 0.3926], ["Si", 0.6224, 0.8803, 0.3906], ["Si", 0.8652, 0.6282, 0.3872], ["Si", 0.0002, 0.2487, 0.3466], ["Si", 0.2433, 0.9973, 0.3433], ["Si", 0.9982, 0.7451, 0.344], ["Si", 0.2484, 0.5023, 0.346], ["Si", 0.5014, 0.2499, 0.3442], ["Si", 0.7501, 0.0025, 0.3466], ["Si", 0.5017, 0.7488, 0.3464], ["Si", 0.7444, 0.4996, 0.3445], ["Si", 0.125, 0.125, 0.3018], ["Si", 0.375, 0.375, 0.3018], ["Si", 0.125, 0.625, 0.3018], ["Si", 0.375, 0.875, 0.3018], ["Si", 0.625, 0.125, 0.3018], ["Si", 0.875, 0.375, 0.3018], ["Si", 0.625, 0.625, 0.3018], ["Si", 0.875, 0.875, 0.3018], ["Si", 0.0, 0.0, 0.2587], ["Si", 0.25, 0.25, 0.2587], ["Si", 0.0, 0.5, 0.2587], ["Si", 0.25, 0.75, 0.2587], ["Si", 0.5, 0.0, 0.2587], ["Si", 0.75, 0.25, 0.2587], ["Si", 0.5, 0.5, 0.2587], ["Si", 0.75, 0.75, 0.2587], ["Si", 0.125, 0.375, 0.2155], ["Si", 0.375, 0.125, 0.2155], ["Si", 0.125, 0.875, 0.2155], ["Si", 0.375, 0.625, 0.2155], ["Si", 0.625, 0.375, 0.2155], ["Si", 0.875, 0.125, 0.2155], ["Si", 0.625, 0.875, 0.2155], ["Si", 0.875, 0.625, 0.2155], ["Si", 0.0, 0.25, 0.1724], ["Si", 0.25, 0.0, 0.1724], ["Si", 0.0, 0.75, 0.1724], ["Si", 0.25, 0.5, 0.1724], ["Si", 0.5, 0.25, 0.1724], ["Si", 0.75, 0.0, 0.1724], ["Si", 0.5, 0.75, 0.1724], ["Si", 0.75, 0.5, 0.1724], ["Si", 0.125, 0.125, 0.1293], ["Si", 0.375, 0.375, 0.1293], ["Si", 0.125, 0.625, 0.1293], ["Si", 0.375, 0.875, 0.1293], ["Si", 0.625, 0.125, 0.1293], ["Si", 0.875, 0.375, 0.1293], ["Si", 0.625, 0.625, 0.1293], ["Si", 0.875, 0.875, 0.1293], ["Si", 0.999, 0.9984, 0.0868], ["Si", 0.2543, 0.2487, 0.0829], ["Si", 0.0024, 0.494, 0.0847], ["Si", 0.2487, 0.7539, 0.0882], ["Si", 0.4973, 0.0011, 0.084], ["Si", 0.7537, 0.2501, 0.0867], ["Si", 0.5044, 0.4936, 0.0863], ["Si", 0.755, 0.7491, 0.0872], ["Si", 0.1305, 0.375, 0.0388], ["Si", 0.3797, 0.1259, 0.0352], ["Si", 0.1259, 0.8767, 0.0438], ["Si", 0.3694, 0.6217, 0.0488], ["Si", 0.6351, 0.3723, 0.0413], ["Si", 0.8793, 0.1264, 0.044], ["Si", 0.6353, 0.8769, 0.0445], ["Si", 0.8746, 0.6226, 0.043], ["Si", 0.0154, 0.2307, 0.9984], ["Si", 0.2181, 0.0195, 0.9973], ["Si", 0.0258, 0.725, 0.0044], ["Si", 0.2397, 0.5282, 0.9985], ["Si", 0.5376, 0.2336, 0.9946], ["Si", 0.7383, 0.0228, 0.0008], ["Si", 0.5191, 0.7252, 0.0123], ["Si", 0.7299, 0.5272, 0.9973], ["O", 0.117, 0.124, 0.9846], ["O", 0.2326, 0.5167, 0.8328], ["O", 0.962, 0.6119, 0.7211], ["O", 0.8974, 0.6859, 0.88], ["O", 0.3759, 0.8878, 0.4434], ["O", 0.0544, 0.9909, 0.4711], ["O", 0.6124, 0.3371, 0.706], ["Mg", 0.6855, 0.0244, 0.5898], ["Ta", 0.0514, 0.1646, 0.7584], ["O", 0.4549, 0.5019, 0.6453], ["Ta", 0.0465, 0.7494, 0.7513], ["O", 0.6343, 0.1195, 0.9839], ["Mg", 0.3031, 0.1812, 0.5807], ["O", 0.3462, 0.6938, 0.6901], ["O", 0.2991, 0.3584, 0.6009], ["O", 0.3116, 0.9384, 0.702], ["Mg", 0.6627, 0.7907, 0.7831], ["O", 0.0163, 0.5584, 0.472], ["O", 0.9653, 0.7778, 0.9605], ["Ta", 0.9351, 0.8425, 0.5962], ["Ta", 0.7549, 0.3089, 0.6652], ["Mg", 0.8798, 0.0539, 0.6689], ["Ta", 0.6258, 0.6029, 0.5183], ["Ta", 0.7479, 0.3748, 0.5726], ["O", 0.7442, 0.1505, 0.7001], ["O", 0.5268, 0.0773, 0.6155], ["O", 0.0038, 0.5796, 0.7988], ["O", 0.53, 0.5328, 0.4748], ["O", 0.5887, 0.4568, 0.5556], ["O", 0.7663, 0.8077, 0.7308], ["O", 0.9061, 0.7086, 0.6288], ["O", 0.7873, 0.5269, 0.5357], ["O", 0.7932, 0.4277, 0.7874], ["O", 0.3714, 0.3676, 0.4462], ["Ta", 0.3536, 0.8151, 0.7407], ["Ta", 0.5719, 0.1541, 0.5165], ["Mg", 0.4391, 0.3881, 0.6938], ["Ta", 0.5147, 0.7809, 0.9134], ["Mg", 0.8848, 0.3949, 0.9199], ["O", 0.0218, 0.1091, 0.7042], ["O", 0.4483, 0.1259, 0.7644], ["O", 0.5353, 0.7149, 0.5484], ["O", 0.2649, 0.083, 0.6341], ["O", 0.6497, 0.9595, 0.8031], ["O", 0.4213, 0.8587, 0.6241], ["Ta", 0.4161, 0.0298, 0.6544], ["Ta", 0.5788, 0.1673, 0.7259], ["O", 0.2953, 0.2571, 0.8209], ["Mg", 0.437, 0.8832, 0.5559], ["O", 0.067, 0.8568, 0.7091], ["O", 0.1963, 0.093, 0.7721], ["O", 0.2975, 0.6411, 0.5993], ["O", 0.9874, 0.8366, 0.796], ["Ta", 0.8703, 0.8545, 0.9182], ["Ta", 0.6782, 0.3378, 0.8243], ["Mg", 0.9524, 0.4607, 0.5183], ["O", 0.096, 0.4946, 0.6436], ["O", 0.1479, 0.7217, 0.8817], ["O", 0.8146, 0.4446, 0.6245], ["O", 0.0514, 0.3433, 0.7614], ["O", 0.7725, 0.5129, 0.9476], ["O", 0.5728, 0.9959, 0.5392], ["O", 0.2835, 0.0045, 0.5409], ["O", 0.3173, 0.5053, 0.9567], ["Ta", 0.3506, 0.4096, 0.8083], ["O", 0.3635, 0.9095, 0.7912], ["Ta", 0.6462, 0.0355, 0.8538], ["O", 0.3661, 0.4205, 0.7513], ["O", 0.5049, 0.0851, 0.4651], ["O", 0.8666, 0.4061, 0.7024], ["Ta", 0.7339, 0.6148, 0.8814], ["O", 0.4649, 0.7952, 0.9688], ["Mg", 0.9153, 0.9122, 0.5116], ["O", 0.5981, 0.6082, 0.9904], ["Ta", 0.931, 0.4655, 0.7554], ["Ta", 0.15, 0.0835, 0.516], ["Mg", 0.1081, 0.6655, 0.5118], ["O", 0.143, 0.2124, 0.5555], ["O", 0.8052, 0.9569, 0.87], ["O", 0.2359, 0.73, 0.4799], ["O", 0.0064, 0.9679, 0.6303], ["O", 0.6822, 0.6767, 0.8308], ["O", 0.5181, 0.4081, 0.8293], ["Ta", 0.4289, 0.6754, 0.641], ["Ta", 0.1981, 0.4975, 0.5985], ["O", 0.1292, 0.6277, 0.988], ["O", 0.2335, 0.0069, 0.856], ["O", 0.4488, 0.2355, 0.5457], ["O", 0.5223, 0.7773, 0.7417], ["O", 0.7145, 0.7093, 0.4779], ["O", 0.8582, 0.2004, 0.6315], ["Mg", 0.9748, 0.1837, 0.5809], ["O", 0.5993, 0.711, 0.6581], ["O", 0.2165, 0.7199, 0.7627], ["O", 0.7008, 0.1989, 0.5582], ["O", 0.0173, 0.7866, 0.5468], ["O", 0.5134, 0.3106, 0.9525], ["O", 0.4411, 0.1947, 0.6863], ["O", 0.7147, 0.2026, 0.8592], ["O", 0.8014, 0.9008, 0.5648], ["O", 0.9432, 0.2808, 0.9584], ["Mg", 0.1397, 0.9884, 0.673], ["O", 0.239, 0.9468, 0.9506], ["O", 0.5584, 0.9917, 0.7007], ["O", 0.2096, 0.1915, 0.471], ["O", 0.8068, 0.9666, 0.9582], ["O", 0.6321, 0.3169, 0.6227], ["O", 0.5501, 0.6088, 0.9016], ["O", 0.104, 0.5181, 0.5502], ["Mg", 0.4777, 0.3762, 0.5945], ["O", 0.9418, 0.1107, 0.797], ["Ta", 0.2034, 0.8879, 0.896], ["Ta", 0.3481, 0.0772, 0.8103], ["Mg", 0.9542, 0.9698, 0.8344], ["O", 0.6926, 0.24, 0.4775], ["O", 0.0251, 0.9225, 0.8923], ["Mg", 0.9315, 0.5539, 0.6573], ["O", 0.9033, 0.3259, 0.5524], ["O", 0.0239, 0.4639, 0.8872], ["O", 0.3642, 0.8054, 0.8874], ["O", 0.5738, 0.9362, 0.8965], ["O", 0.8709, 0.8724, 0.4494], ["O", 0.8741, 0.3821, 0.4494], ["O", 0.7526, 0.9332, 0.6485], ["O", 0.7607, 0.4424, 0.8693], ["Mg", 0.4846, 0.4805, 0.9443], ["Ta", 0.6601, 0.8464, 0.6887], ["O", 0.4793, 0.1028, 0.8481], ["Ta", 0.0778, 0.5862, 0.855], ["O", 0.9938, 0.0431, 0.5438], ["O", 0.65, 0.2315, 0.7791], ["O", 0.7115, 0.7618, 0.92]]}, "definitions": "The barrier for holes is the channel's valence edge less the insulator's, and that for electrons is the insulator's conduction edge less the channel's. By our own rule, the glass's valence edge passes over one filled level for every 20 anions, which in oxides usually puts it 0.2 to 0.7 eV under the highest, and with nitrogen can put it further. Its conduction edge passes over up to as many empty levels that are spread over fewer than ten atoms.", "run_times": ["r²SCAN and HSE06 on the channel's crystal in our DFT code (8 atoms): 26 s on 16 vCPUs (Intel Xeon).", "melt, quench and vibrations of the glass with PET-MAD, 6 runs (107 atoms): 2,184 to 2,443 s each on 4 vCPUs (AMD EPYC).", "r²SCAN relaxation of the glass in our DFT code, 6 runs (107 atoms): 145 to 549 s each on 16 vCPUs (AMD EPYC, Intel Xeon).", "levels of the glass in our DFT code, once with HSE06 and twice with dielectric-dependent PBE0, 6 runs (107 atoms): 219 to 254 s each on 16 vCPUs (AMD EPYC).", "melt and quench of the insulator on the channel with PET-MAD, 10 runs (220 atoms): 977 to 1,294 s each on 16 vCPUs (AMD EPYC).", "r²SCAN relaxation of the stack in our DFT code, 10 runs (220 atoms): 113 to 414 s each on 16 vCPUs (AMD EPYC, Intel Xeon)."]}